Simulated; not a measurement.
{"formula": "CoThBr", "space_group": "P-3m1", "property": "band gap", "method": {"name": "HSE06, without phonons or spin–orbit coupling", "program": "dft", "known_error": "In our tests HSE06 left no gap in two magnets that are measured to have one of about 1 eV or more."}, "notes": ["The calculation keeps the crystal's symmetry, so it could miss a gap that needs orbitals or charges to order, or atoms to pair.", "The remaining notes are on the crystal's structure and ground state.", "Without a U, r²SCAN+rVV10 can turn an insulating oxide or halide with moments into a metal."], "caution": "Some of these results are doubtful; see the notes after them.", "values": {"band_gap_eV": 0.0, "sizes_of_the_largest_moments_within_atomic_spheres_μB": {"Co": 1.39}}, "structure": {"cell": {"a": 3.927, "c": 11.16}, "sites": [["Co", "2d", "1/3", "2/3", 0.0034], ["Th", "2c", 0, 0, 0.17], ["Br", "2d", "1/3", "2/3", 0.361]], "relaxed_in": "r²SCAN+rVV10", "starting_structure": "a calculated one from the Alexandria database"}, "ground_state": {"method": "r²SCAN+rVV10", "program": "dft", "energy_above_hull_meV_per_atom": 0, "band_gap_eV": 0.0, "band_gap_with_spin_orbit_eV": 0.0, "magnetic_order": "antiferromagnetic"}, "notes_on_the_results": {"notes": ["The valence and conduction bands overlap, by at least 0.16 eV.", "The moments change markedly in HSE06: one on Co is 1.39 μB, against 0.48 μB in r²SCAN+rVV10.", "The remaining notes are on the crystal's structure and ground state.", "DFT often gives a metal weak moments that the real one lacks, so this one's may not be real.", "In its magnetic order, a distortion strains the crystal by up to 0.6% and shifts atoms by up to 0.04 Å, which is averaged out in the structure that is given.", "Spin–orbit coupling takes the ground state's density of states at the Fermi level from 0.20 to 0.15 per eV per atom."]}, "run_times": {"this_property": ["HSE06 single point with band energies, 2 runs (12 atoms, 48 k-points, spin-polarised): 68 s (bands at 10 k-points) and 2.1 min (bands at 11 k-points) on 16 vCPUs (Intel Xeon).", "PBEsol+U single point, 3 runs (12 atoms, 15 k-points, spin-polarised): 12 to 17 s each on 4 vCPUs (Intel Xeon), summing to 42 s.", "PBEsol+U search for the lowest filling of the orbitals (12 atoms, 15 k-points, spin-polarised, light settings): 26 s on 4 vCPUs (Intel Xeon).", "Together these used 57 vCPU-minutes."]}}